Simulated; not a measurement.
{"formula": "Mn3NiAl4", "space_group": "Pmmm", "property": "plasma frequency and Fermi velocity", "method": {"name": "r²SCAN", "program": "The DFT code and BoltzTraP2 26.3.1", "known_error": "In our tests on 28 metals, its plasma frequencies missed the measured ones by 13% in the median and were mostly too high, most of all in the magnets Fe and FeSn, at 1.7 and 2.6 times the measured."}, "notes": ["BoltzTraP2 interpolated the bands from 180 irreducible k-points. The sums over the Fermi surface are at 300 K, without spin–orbit coupling. The plasma frequency is Drude's, unscreened. All electrons are taken to have one mean free path λ, which isn't calculated. Correlations that make electrons heavier are left out.", "These are the figures of the magnetic order that is given, and can change much with that order.", "The remaining notes are on the crystal's structure and ground state.", "r²SCAN can give a metal moments that are too large, or that the real one lacks, and can choose the wrong order.", "r²SCAN's large moments on Mn made several metals' volumes over 5% too large in our tests."], "values": {"plasma_frequency_eV": 2.73, "rms_fermi_velocity_1e5_m_per_s": 2.88, "resistivity_times_mean_free_path_1e-16_ohm_m2": 20.6, "lowest_plasma_frequency_eV": 2.12, "highest_plasma_frequency_eV": 3.25, "resistivity_times_mean_free_path_along_best_axis_1e-16_ohm_m2": 13.5, "resistivity_times_mean_free_path_along_worst_axis_1e-16_ohm_m2": 33.3}, "structure": {"cell": {"a": 3.333, "b": 3.968, "c": 7.968}, "sites": [["Mn", "1a", 0, 0, 0], ["Mn", "2r", 0, 0.5, 0.2504], ["Ni", "1c", 0, 0, 0.5], ["Al", "1f", 0.5, 0.5, 0], ["Al", "1h", 0.5, 0.5, 0.5], ["Al", "2s", 0.5, 0, 0.2572]], "relaxed_in": "r²SCAN", "starting_structure": "a calculated one from the Alexandria database"}, "ground_state": {"method": "r²SCAN", "program": "dft", "energy_above_hull_meV_per_atom": 43, "magnetic_order": "antiferromagnetic"}, "notes_on_the_results": {"notes": ["The plasma frequency is 3.25 eV along b, 2.70 along a and 2.12 along c, with a root mean square of 2.73. On their own k-mesh, these sums have 0.45 states per eV and atom at the Fermi level.", "The resistivity times λ is 13.5 × 10⁻¹⁶ Ω m² along b, 23.9 along a and 33.3 along c, with a harmonic mean of 20.6.", "The remaining notes are on the crystal's structure and ground state.", "Another structure of this formula, one built by analogy with a form of Fe₃NiAl₄, in space group P4/mmm, lies 38 meV per atom below the crystal."]}, "run_times": {"this_property": ["r²SCAN single point with band energies, 3 runs (16 atoms, 450 k-points, spin-polarised): from 27 s (bands at 75 k-points) to 34 s (bands at 320 k-points) on 16 vCPUs (Intel Xeon), summing to 93 s.", "BoltzTraP2, band interpolation and Boltzmann transport, 2 runs (16 atoms, 14 bands): 4 s (75 irreducible k-points) and 5 s (180 irreducible k-points) on 4 vCPUs (AMD EPYC).", "Together these used 25 vCPU-minutes."]}}